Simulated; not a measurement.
{"formula": "Bi2Sn2Te2S3", "space_group": "P-3m1", "property": "orbital make-up of the electronic states", "method": {"name": "r²SCAN+rVV10, with Löwdin's projections of the states", "program": "our DFT code", "known_error": "In our tests on 61 crystals, our DFT code and VASP agreed within 0.05 eV on a centre and 1 point on a share nine times in ten, but another choice of orbitals often changes a share by 10 to 60% of itself, and typically moves a centre by 0.1 eV, or by 0.3 for an early metal's d and 0.7 for a metal's p."}, "notes": ["Our DFT code projects the states on free atoms' orbitals, made orthogonal by Löwdin's method, and our own script averages over energy, so counts and shares are approximate.", "A shell's centre is the mean energy of the middle 80% of its filled states, over all its element's atoms, and its marks are the means around their 10% and 90% points. Its count includes its share of the bonds, so a formally empty shell has one too.", "Energies are from the valence-band top, and states are counted down to −17 eV. A shell may have gaps between its marks, so its centre is a mean and needn't be a level. Weight in a distant band can pull a mark far out, and the centre too.", "The shares of the highest filled and the lowest empty state are means over any states that are degenerate with them. Those within 0.3 eV can differ, since a flatter band nearby can outweigh that state.", "The rest of the states lies in shells that aren't named, such as most elements' outer s, or in no orbital, as between the atoms.", "These states are calculated without spin–orbit coupling, which would split Bi 6p, Sn 5p and Te 5p, and could mix or swap the make-up of the band edges.", "The remaining notes are on the crystal's structure and ground state.", "The ground state's two gaps alone don't show whether spin–orbit coupling has inverted the bands.", "Without spin–orbit coupling, the gap in r²SCAN+rVV10 of a compound of Pb, Bi or Po can be far wider than the real one, as it is in PbTe and Bi₂Te₃.", "With spin–orbit coupling a gap in r²SCAN+rVV10 is usually too narrow, unless the bands are inverted, so it needn't be nearer the real one than the gap without."], "caution": "The crystal's structure or ground state is in some doubt; see the notes after the results.", "values": {"filled_shells": {"Bi 6s": {"electrons_per_atom": 2.0, "centre_eV": -10.97, "lower_mark_eV": -13.6, "upper_mark_eV": -4.7}, "Bi 6p": {"electrons_per_atom": 2.5, "centre_eV": null, "lower_mark_eV": null, "upper_mark_eV": -1.7}, "Sn 5s": {"electrons_per_atom": 1.9, "centre_eV": -5.85, "lower_mark_eV": -9.1, "upper_mark_eV": -0.8}, "Sn 5p": {"electrons_per_atom": 1.6, "centre_eV": null, "lower_mark_eV": null, "upper_mark_eV": -1.7}, "Te 5s": {"electrons_per_atom": 1.9, "centre_eV": -11.07, "lower_mark_eV": -12.8, "upper_mark_eV": -7.8}, "Te 5p": {"electrons_per_atom": 4.3, "centre_eV": -2.64, "lower_mark_eV": -5.4, "upper_mark_eV": -1.1}, "S 3p": {"electrons_per_atom": 4.6, "centre_eV": -3.33, "lower_mark_eV": -6.3, "upper_mark_eV": -1.2}}, "shares_within_0.3_eV_of_the_valence_band_top_percent": {"S 3p": 40, "Sn 5s": 23, "Te 5p": 22, "Bi 6p": 4, "Bi 6s": 4, "Sn 5p": 4, "the rest": 3}, "shares_within_0.3_eV_of_the_conduction_band_bottom_percent": {"Sn 5p": 40, "Bi 6p": 17, "Te 5p": 17, "Bi 6s": 4, "S 3p": 3, "Te 5s": 2, "Sn 5s": 1, "the rest": 16}, "shares_of_the_highest_filled_state_percent": {"Te 5p": 38, "S 3p": 31, "Sn 5s": 15, "Bi 6s": 9, "Sn 5p": 2, "the rest": 4}, "shares_of_the_lowest_empty_state_percent": {"Sn 5p": 43, "Bi 6p": 25, "Te 5p": 5, "Te 5s": 5, "Bi 6s": 2, "the rest": 19}}, "structure": {"cell": {"a": 4.193, "c": 16.81}, "sites": [["Bi", "2c", 0, 0, 0.2983], ["Sn", "2d", "1/3", "2/3", 0.0969], ["Te", "2d", "1/3", "2/3", 0.4055], ["S", "1a", 0, 0, 0], ["S", "2d", "1/3", "2/3", 0.8081]], "relaxed_in": "r²SCAN+rVV10", "starting_structure": "a calculated one, made by putting other elements into a structure from the Materials Project or the Crystallography Open Database and relaxing it with the learned potential PET-OMat"}, "ground_state": {"method": "r²SCAN+rVV10", "program": "our DFT code", "energy_above_hull_meV_per_atom": 45, "magnetic_order": "none"}, "notes_on_the_results": {"notes": ["Part of Bi 6p lies far down, among the s bands, which pull its lower mark down to −10.4 eV, and can pull its centre too, which comes out at −4.12 eV, so neither is given as a value.", "Part of Sn 5p lies far down, among the s bands, which pull its lower mark down to −13.4 eV, and can pull its centre too, which comes out at −4.95 eV, so neither is given as a value.", "The remaining notes are on the crystal's structure and ground state.", "The crystal's relaxation moved far from the starting structure."]}, "run_times": {"this_property": ["Our DFT code, r²SCAN+rVV10 single point with density of states (9 atoms, 192 k-points, 900-point k-mesh for the density of states): 16 s on 16 vCPUs (AMD EPYC)."]}}